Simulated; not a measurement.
{"formula": "Hf3Zr3FeGa2", "space_group": "P-62m", "property": "relaxed structure and formation energy", "method": {"name": "r²SCAN", "program": "dft", "known_error": "On magnetic metals in our tests, it missed measured formation enthalpies by 0.08 eV per atom and volumes by 2% on average. Its competing phases and elements may have used any of our builds. Put on one zero, their energies agreed within 0.13 meV per atom in nine of ten, but about one magnetic run in fifty ended in another state."}, "notes": ["A learned potential took the relaxation's first steps, and DFT finished it. No distortion of lower symmetry was looked for, except any that an order of spins or orbitals brings, so the crystal may be unstable against one.", "The values with spin–orbit coupling rest on a further run, with no atom moved and the spins started along c. All the others leave it out.", "The hull is built from a list of measured and predicted phases of these elements, in the same method. Most of those were relaxed by a learned potential and then loosely by DFT, which in a few left the potential's cell as it was.", "In our tests the cohesive energies of 22 transition metals missed by 0.4 eV per atom on average, and a compound carries its elements' errors in proportion.", "The states at the Fermi level are averaged over about 0.1 eV.", "Our list of phases has no other structure of this formula, so none was compared.", "r²SCAN puts the magnetic metals Cr, Fe and Co too low in energy beside many of their compounds, so one that has been made can seem unstable, most of all where that element is among its competing phases. In our tests, the formation energies of CoSb, Co₂P, Zr₂Co, HfCo₂, FeGe, FeSi and Cr₃Si lay about 0.1 to 0.2 eV per atom above measured ones, but those of Pt's alloys with Cr or Fe (CrPt₃, FePt, FePt₃ and Fe₃Pt) lay about as far below.", "r²SCAN can give a metal moments that are too large, or that the real one lacks, and can choose the wrong order."], "caution": "Some of these results are doubtful; see the notes after them.", "values": {"formation_energy_eV_per_atom": -0.308, "energy_above_hull_meV_per_atom": 79, "cohesive_energy_eV_per_atom": 5.47, "band_gap_eV": 0.0, "states_at_fermi_level_per_eV_per_atom": 0.93, "unenhanced_sommerfeld_coefficient_mJ_per_K2_per_mol_of_atoms": 2.18, "density_g_per_cm3": 9.51, "volume_Å3_per_atom": 19.48, "magnetic_order": "antiferromagnetic", "kind_of_order_is_decided_in_this_method": true, "net_moment_μB_per_formula_unit": 0.0, "formation_energy_with_spin_orbit_eV_per_atom": -0.31, "band_gap_with_spin_orbit_eV": 0.0, "states_at_fermi_level_with_spin_orbit_per_eV_per_atom": 0.94, "dimensions_of_bonding": 3, "is_polar": false, "nearest_neighbours_Å": {"Zr–Fe": 2.58, "Hf–Ga": 2.91}, "neighbours": {"Hf": "4 Ga at 2.91 Å, 1 Fe at 3.11 Å, 6 Zr at 3.19 Å and 2 Hf at 3.32 Å", "Zr": "2 Fe at 2.58 Å (80° apart), 2 Ga at 2.97 Å, 6 Hf at 3.19 Å and 4 Zr (2 at 3.32 and 2 at 3.42 Å)", "Fe": "6 Zr at 2.58 Å and 3 Hf at 3.11 Å", "Ga": "6 Hf at 2.91 Å, 3 Zr at 2.97 Å and 2 Ga at 3.32 Å"}, "shortest_distances_of_other_pairs_Å": {"Fe–Fe": 3.32}, "lowest_mixture_of_other_formulas": [{"formula": "Zr3Ga2", "space_group": "P4/mbm", "share_of_atoms": 0.556, "formation_energy_eV_per_atom": -0.619, "structure_is_from": "the Materials Project"}, {"formula": "Hf", "share_of_atoms": 0.278}, {"formula": "HfFe2", "space_group": "Fd-3m", "share_of_atoms": 0.167, "formation_energy_eV_per_atom": -0.256, "structure_is_from": "the Materials Project"}], "energy_above_that_mixture_meV_per_atom": 79}, "structure": {"cell": {"a": 7.81, "c": 3.319}, "sites": [["Hf", "3f", 0.3987, 0, 0], ["Zr", "3g", 0.7474, 0, 0.5], ["Fe", "1a", 0, 0, 0], ["Ga", "2d", "1/3", "2/3", 0.5]], "relaxed_in": "r²SCAN", "before_relaxation": {"source": "a calculated one from the Open Quantum Materials Database", "space_group": "P-62m", "cell": {"a": 7.836, "c": 3.301}, "sites": [["Hf", "3f", 0.3994, 0, 0], ["Zr", "3g", 0.7485, 0, 0.5], ["Fe", "1a", 0, 0, 0], ["Ga", "2d", "1/3", "2/3", 0.5]]}}, "notes_on_the_results": {"notes": ["The formation energy is relative to hcp Hf, ω-Zr (lower in r²SCAN than its usual form), ferromagnetic bcc Fe and α-Ga.", "In its magnetic order, a distortion shifts atoms by up to 0.01 Å, which is averaged out in the structure that is given."]}, "run_times": {"relaxation_and_ground_state": ["The learned potential PET-OMat, first guess at the structure, which DFT may not use (9 atoms): 8 s on 4 vCPUs (Intel Xeon).", "r²SCAN single point, 13 runs (9 atoms): from 15 s (63 k-points, spin-polarised) to 2.0 min (720 k-points, spin-polarised) on 4 vCPUs (Intel Xeon), summing to 13 min.", "r²SCAN single point, 12 runs (spin-polarised): from 25 s (18 atoms, 198 k-points, light settings) to 3.9 min (36 atoms, 144 k-points, light settings) on 16 vCPUs, summing to 19 min.", "r²SCAN relaxation, 8 runs (spin-polarised): from 35 s (9 atoms, 275 k-points, 5 steps) to 4.6 min (18 atoms, 360 k-points, 4 steps) on 16 vCPUs (Intel Xeon), summing to 13 min.", "r²SCAN single point with band energies (18 atoms, 360 k-points, bands at 144 k-points, spin-polarised): 1.8 min on 16 vCPUs (AMD EPYC).", "r²SCAN single point with density of states (18 atoms, 72 k-points, 576-point k-mesh for the density of states, spin-polarised): 1.8 min on 16 vCPUs (Intel Xeon).", "r²SCAN+SOC single point with density of states (18 atoms, 72 k-points, 576-point k-mesh for the density of states): 5.0 min on 16 vCPUs (Intel Xeon).", "Together these used 12 vCPU-hours."]}}